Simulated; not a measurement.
{"formula": "K2UPu2S6", "space_group": "C2/m", "property": "refractive index and optical absorption", "method": {"name": "r²SCAN+rVV10 by independent particles, moved to HSE06's gap, without excitons, local fields, phonons or spin–orbit coupling", "program": "dft", "known_error": "We have no test on magnets, and in our tests on 54 other crystals with direct gaps over 1.2 eV, it missed the refractive index measured below the gap by 3% on average."}, "notes": ["Spin–orbit coupling, which is left out, splits a partly filled f shell, and may change the gap and this spectrum markedly.", "The onsets share the error of HSE06's gap. We have no test on such magnets, and in our tests on four magnetic dioxides of actinides HSE06 missed the measured gap by 0.3 eV on average.", "The remaining notes are on the crystal's structure and ground state.", "A partly filled 5f shell has several states in r²SCAN, and a calculation can end in one that is up to 0.1 eV per atom above the lowest, with another gap and another ranking of the magnetic orders.", "The ground state's moments on uranium and plutonium are the spins alone, without the orbital moments that spin–orbit coupling brings. The real moments on uranium and plutonium, and their order, may be quite different, or they may vanish.", "r²SCAN puts the filled 5f levels of uranium and plutonium too high and the empty ones too low, so the real gap may be much wider than r²SCAN's.", "r²SCAN+rVV10 can choose the wrong magnetic order, or give one to a crystal that really has none."], "caution": "The crystal's structure or ground state is in some doubt; see the notes after the results.", "structure": {"cell": {"a": 7.064, "b": 12.334, "c": 7.683, "beta": 108.01}, "sites": [["K", "4g", 0, 0.1689, 0], ["U", "2c", 0, 0, 0.5], ["Pu", "4h", 0, 0.3336, 0.5], ["S", "4i", 0.2551, 0, 0.3012], ["S", "8j", 0.2284, 0.1647, 0.6989]], "relaxed_in": "r²SCAN+rVV10", "starting_structure": "a calculated one from the Alexandria database"}, "values": {"refractive_index_at_long_wavelengths": 2.19, "electronic_permittivity": 4.78, "refractive_index_at_589_nm": 2.34, "refractive_index_at_589_nm_by_polarisation": {"perpendicular to the ab plane": 2.01, "along b": 2.45, "along a": 2.53}, "birefringence_at_long_wavelengths": 0.357, "birefringence_at_589_nm": 0.518, "abbe_number": null, "onset_of_direct_absorption_at_1_per_μm_eV": 2.6, "onset_above_band_gap_eV": 0.3, "onset_of_direct_absorption_at_10_per_μm_eV": 2.79, "direct_absorption_at_589_nm_per_μm": 0, "efficiency_of_an_ideal_solar_cell_0.5_μm_thick_by_direct_absorption_percent": 10.2}, "ground_state": {"method": "r²SCAN+rVV10", "program": "dft", "energy_above_hull_meV_per_atom": 33, "magnetic_order": "ferromagnetic", "kind_of_order_is_decided_in_this_method": false}, "notes_on_the_results": {"notes": ["Every transition is moved up by 2.05 eV, which makes the least direct gap 2.38 eV, as in HSE06. The band gap in HSE06 is 2.30 eV, and without phonons nothing is absorbed between the two.", "The transition across r²SCAN+rVV10's least direct gap, at Γ, is forbidden or nearly so: its Kane energy 2|p|²/m is under 0.01 eV. No transition at that point up to 3.0 eV higher has a mean Kane energy of 1 eV.", "Some polarisation reaches 1 per μm at 2.53 eV, and at 2.91 eV all of them do, a spread of 0.38 eV. The first polarisation lies along b and the last nearly perpendicular to the ab plane, 90° apart.", "Up to 9 eV, the mean ε₂, smoothed by 0.1 eV, has peaks of 3.0 at 3.3 eV, 2.4 at 3.8 eV and 4.9 at 6.6 eV.", "The mean index rises by 0.2449 from 656 to 486 nm, for an Abbe number of 5.5, which doesn't count, since the crystal absorbs at or near those wavelengths.", "Sunlight (AM1.5G) offers 9.0 mA/cm² above the band gap of 2.30 eV, of which a film 500 nm thick on a mirror, with no reflection at its front, absorbs 5.6 by direct transitions. With only the radiative loss of a perfect absorber with that gap, a film's efficiency would be 10.2%. That is as uncertain as the absorption near the edge.", "The shift exceeds the gap that it corrects, so the strength of the absorption near the edge is uncertain. Where that absorption is strong, the index is uncertain too, even at long wavelengths. In a magnet one shift for all transitions is crude, and those within an ion's own shell, which colour many such crystals, are missing. With uranium and Pu, spin–orbit coupling could lower the edge by anything from almost nothing to about 1.2 eV, and no value from this spectrum is corrected for that. If p, d or f levels of uranium and Pu form a band edge, spin–orbit coupling mixes them, which can brighten a weak or forbidden transition, though not one that parity forbids, and can shrink the spread between polarisations. r²SCAN+rVV10 misplaces the f levels of uranium and Pu, so the transitions from or to them are unreliable.", "The remaining notes are on the crystal's structure and ground state.", "The magnetic order is undecided, since the lowest states are too close to rank with confidence.", "The magnetic order is in doubt, since the runs that ranked the orders may have filled the orbitals differently."]}, "run_times": {"this_property": ["HSE06 single point with band energies, 2 runs (11 atoms, 3×3×3 k-mesh, bands at 6 k-points, spin-polarised): 9.7 to 33 min each on 16 vCPUs (AMD EPYC).", "PBEsol+U single point, 2 runs (11 atoms, 8 k-points, spin-polarised): 12 to 69 s each on 4 vCPUs (Intel Xeon).", "PBEsol+U search for the lowest filling of the orbitals (11 atoms, 8 k-points, spin-polarised, light settings): 4.4 min on 4 vCPUs (Intel Xeon).", "r²SCAN+rVV10 single point with independent-particle optics, 2 runs (11 atoms, 135 k-points, spin-polarised): 5.7 min (1 k-point for the optics, 51 empty bands) and 16 min (93 empty bands, k·p interpolation between the k-points) on 16 vCPUs (Intel Xeon).", "Together these used 17 vCPU-hours."]}}